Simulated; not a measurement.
{"formula": "Ba2ThMoO6", "space_group": "I4/m", "property": "refractive index and optical absorption", "method": {"name": "r²SCAN+U by independent particles, moved to HSE06's gap, without excitons, local fields, phonons or spin–orbit coupling", "program": "dft", "known_error": "We have no test on magnets, and in our tests on 54 other crystals with direct gaps over 1.2 eV, it missed the refractive index measured below the gap by 3% on average."}, "notes": ["In a magnet one shift for all transitions is crude, and those within an ion's own shell, which colour many such crystals, are missing.", "Spin–orbit coupling, which is left out, may change the gap and this spectrum.", "The onsets share the error of HSE06's gap. In our one test on a magnet of a 4d or 5d metal HSE06's gap was about 2 eV wider than the measured one, and in 44 magnetic insulators of 3d metals it missed by 0.7 eV on average.", "The remaining notes are on the crystal's structure and ground state.", "The gap in r²SCAN+U may be too narrow, but a U on Mo or W can also open a gap in a crystal that is really a metal.", "r²SCAN+U can choose the wrong magnetic order, or give one to a crystal that really has none."], "caution": "Some of these results are doubtful; see the notes after them.", "values": {"refractive_index_at_long_wavelengths": 2.17, "electronic_permittivity": 4.7, "refractive_index_at_589_nm": 2.25, "refractive_index_at_589_nm_by_polarisation": {"across c": 2.25, "along c": 2.23}, "birefringence_at_long_wavelengths": 0.019, "birefringence_at_589_nm": 0.029, "abbe_number": null, "onset_of_direct_absorption_at_1_per_μm_eV": 3.47, "onset_above_band_gap_eV": 2.03, "onset_of_direct_absorption_at_10_per_μm_eV": 3.59, "direct_absorption_at_589_nm_per_μm": 0.0093, "efficiency_of_an_ideal_solar_cell_0.5_μm_thick_by_direct_absorption_percent": 1.0}, "structure": {"cell": {"a": 6.025, "c": 8.782}, "sites": [["Ba", "4d", 0, 0.5, 0.25], ["Th", "2a", 0, 0, 0], ["Mo", "2b", 0, 0, 0.5], ["O", "4e", 0, 0, 0.2587], ["O", "8h", 0.2223, 0.3111, 0]], "relaxed_in": "r²SCAN+U (U = 2.7 eV on Mo)", "starting_structure": "a calculated one from the Alexandria database"}, "ground_state": {"method": "r²SCAN+U", "program": "dft", "energy_above_hull_meV_per_atom": 51, "magnetic_order": "antiferromagnetic"}, "notes_on_the_results": {"notes": ["Every transition is moved up by 0.10 eV, which makes the least direct gap 1.46 eV, as in HSE06. The band gap in HSE06 is 1.43 eV, and without phonons nothing is absorbed between the two.", "The transition across r²SCAN+U's least direct gap is forbidden or nearly so: its Kane energy 2|p|²/m is under 0.01 eV. The first transition at that point whose mean Kane energy is 1 eV or more lies 2.54 eV higher.", "Direct absorption that is under 1 per μm, but can still matter in a thick piece, begins at the least direct gap of 1.46 eV.", "The polarisations' onsets lie close together: their spread, from where one reaches 1 per μm to where all do, is 0.04 eV.", "Up to 8 eV, the mean ε₂, smoothed by 0.1 eV, has peaks of 1.8 at 3.7 eV, 1.7 at 4.4 eV, 3.1 at 5.4 eV and 7.8 at 7.6 eV.", "Light of 589 nm lies above the direct gap, so the index there is the real part of a complex one, which we haven't tested and which can change fast with the wavelength. The mean index rises by 0.0648 from 656 to 486 nm, for an Abbe number of 19.2, which doesn't count, since the crystal absorbs at or near those wavelengths.", "Sunlight (AM1.5G) offers 31.5 mA/cm² above the band gap of 1.43 eV, of which a film 500 nm thick on a mirror, with no reflection at its front, absorbs 1.0. With only the radiative loss of a perfect absorber with that gap, a film's efficiency would be 1.0%.", "HSE06 can hold up moments and open a false gap in a compound of a 4d or 5d metal that is really a metal, as many ruthenates and molybdates are.", "The remaining notes are on the crystal's structure and ground state.", "The crystal's relaxation began in space group P-1 with 10 atoms in the primitive cell, and ended within 0.03 Å of the higher symmetry of space group I4/m."]}, "run_times": {"this_property": ["HSE06 single point with band energies, 2 runs (20 atoms, 24 k-points, bands at 4 k-points, spin-polarised): 41 to 70 s each on 16 vCPUs (Intel Xeon).", "PBEsol+U single point, 2 runs (20 atoms, 8 k-points, spin-polarised): 6 to 8 s each on 4 vCPUs (AMD EPYC).", "PBEsol+U search for the lowest filling of the orbitals (20 atoms, 8 k-points, spin-polarised, light settings): 58 s on 4 vCPUs (AMD EPYC).", "r²SCAN+U single point with independent-particle optics (20 atoms, 108 k-points, 202 bands, k·p interpolation between the k-points, spin-polarised): 69 s on 16 vCPUs (AMD EPYC).", "r²SCAN+U single point with independent-particle optics (20 atoms, 108 k-points, 1 k-point for the optics, 81 empty bands, spin-polarised): 2.3 min on 16 vCPUs (Intel Xeon).", "Together these used 90 vCPU-minutes."]}}